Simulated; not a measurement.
{"formula": "Pb2PdCl6", "space_group": "P2_1/c", "property": "spin–orbit splittings at the band edges", "method": {"name": "r²SCAN with spin–orbit coupling", "program": "dft", "known_error": "In our tests on 11 semiconductors with no atom heavier than tellurium, r²SCAN's split-off energies were typically 5% under the measured ones (in Carrier and Wei, arXiv:cond-mat/0403409), while its gaps are usually too narrow, and its spin splittings have had only one test against measurement (Sakano et al., arXiv:1205.3005)."}, "notes": ["The bands, and so the gap, were made self-consistent with spin–orbit coupling, with no atom moved.", "The crystal has an inversion, which with time reversal keeps every level twofold, so no band's spins are split.", "Coordinates of k are in the reciprocal axes of the conventional cell.", "The remaining notes are on the crystal's structure and ground state.", "In our tests on compounds of Rh, Ir, Pd, Pt or Au with oxygen or a halogen, the gap in r²SCAN+rVV10 was typically 30 to 50% narrower than HSE06's, which may itself be too wide."], "values": {"r²SCAN_gap_without_the_coupling_eV": 1.6, "r²SCAN_gap_with_the_coupling_eV": 1.56, "valence_top_at": "near k = (0.5, 0.08, 0)", "conduction_bottom_at": "zone-boundary point k = (0.5, 0.5, 0)", "valence_spin_splitting_meV": 0, "valence_spin_splitting_coefficient_α_eV_Å": 0, "conduction_spin_splitting_meV": 0, "conduction_spin_splitting_coefficient_α_eV_Å": 0}, "structure": {"cell": {"a": 8.964, "b": 6.192, "c": 8.146, "beta": 90.85}, "sites": [["Pb", "4e", 0.2785, 0.0508, 0.6208], ["Pd", "2a", 0, 0, 0], ["Cl", "4e", 0.0487, 0.1923, 0.3483], ["Cl", "4e", 0.2457, 0.6106, 0.4717], ["Cl", "4e", 0.4385, 0.1369, 0.3282]], "relaxed_in": "r²SCAN+rVV10", "starting_structure": "a calculated one from the Materials Project"}, "ground_state": {"method": "r²SCAN+rVV10", "program": "dft", "energy_above_hull_meV_per_atom": 4, "magnetic_order": "none"}, "notes_on_the_results": {"notes": ["Without the coupling, neither edge is a threefold level that lies clear of the other bands, so no split-off energy is given."]}, "run_times": {"this_property": ["r²SCAN single point (18 atoms, 24 k-points): 14 s on 4 vCPUs (AMD EPYC).", "r²SCAN single point (18 atoms, 90 k-points): 10 s on 16 vCPUs (AMD EPYC).", "r²SCAN single point with band energies, 2 runs (18 atoms, 24 k-points): 13 s (bands at 45 k-points) and 15 s (bands at 74 k-points) on 16 vCPUs (AMD EPYC).", "r²SCAN+SOC single point with band energies (18 atoms, 24 k-points, with a search for the band edges over many further k-points): 21 s on 16 vCPUs (AMD EPYC).", "Together these used 17 vCPU-minutes."]}}